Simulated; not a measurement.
{"formula": "NpTaO4", "space_group": "P2/c", "property": "Mössbauer parameters", "of": {"nucleus": "237Np"}, "method": {"name": "r²SCAN", "program": "dft", "known_error": "In our tests its isomer shifts missed 6 measured ones by 6 mm/s on average, of a range of 92."}, "notes": ["The parameters are for atoms at rest. They are calculated with harder PAW data than usual. Velocities are for the γ ray of 59.54 keV. They are calculated without the U, on the structure and in the magnetic order that r²SCAN+U gave. The coupling is eQVzz, for the ground level's tabulated quadrupole moment Q of +3886 mb (Stone, IAEA, INDC(NDS)-0833, 2021).", "The isomer shift is against NpAl₂, from the density at the nucleus by a straight line that is fitted to the measured shifts of 6 sites. So few sites, of which only one is in a metal, make the known error itself unsure. The one of Np(VI) was missed by 16 mm/s when it was left out of the fit. We haven't compared this nucleus's calculated couplings with measured ones.", "Spin–orbit coupling is left out, which can move the gradients at and beside Np and Ta. In our tests it moved some heavy elements' by next to nothing, and Bi's in Bi₂Se₃ by over half.", "The gradients are those of the magnetic state, whose order, uneven filling of the orbitals or slight distortion can give a site a gradient or an asymmetry that the structure's symmetry forbids.", "The remaining notes are on the crystal's structure and ground state.", "The ground state's moments on neptunium are the spins alone, without the orbital moments that spin–orbit coupling brings. The real moments on neptunium, and their order, may be quite different, or they may vanish.", "With spin–orbit coupling a gap in r²SCAN+U is usually too narrow, so it needn't be nearer the real one than the gap without.", "r²SCAN+U can choose the wrong magnetic order, or give one to a crystal that really has none."], "caution": "The crystal's structure or ground state is in some doubt; see the notes after the results.", "values": {"sites": {"Np": {"isomer_shift_mm_per_s": 29, "quadrupole_coupling_mm_per_s": null}}}, "structure": {"cell": {"a": 5.273, "b": 5.636, "c": 5.459, "beta": 97.13}, "sites": [["Np", "2e", 0, 0.2293, 0.25], ["Ta", "2f", 0.5, 0.681, 0.25], ["O", "4g", 0.2571, 0.0962, 0.6149], ["O", "4g", 0.2784, 0.4358, 0.9962]], "relaxed_in": "r²SCAN+U (U = 1 eV on Np)", "starting_structure": "a calculated one from the Open Quantum Materials Database"}, "ground_state": {"method": "r²SCAN+U", "program": "dft", "energy_above_hull_meV_per_atom": 0, "magnetic_order": "antiferromagnetic"}, "notes_on_the_results": {"notes": ["At Np the calculation gives a quadrupole coupling eQVzz of −34.00 mm/s, from Vzz = −17.4 along c and η = 0.17, with Vzz in 10²¹ V/m².", "No quadrupole coupling is given as a value, since the f shell may be partly filled, and this calculation can't be relied on for which of its orbitals are filled.", "No hyperfine field is given, since at Np it usually comes mostly from the 5f electrons' orbital moment, which needs spin–orbit coupling.", "The remaining notes are on the crystal's structure and ground state.", "The electrons with a U may settle in several states, and this is the lowest that a search found in this cell."]}, "run_times": {"this_property": ["r²SCAN single point (12 atoms, 60 k-points, spin-polarised): 39 s on 4 vCPUs (Intel Xeon).", "r²SCAN single point (12 atoms, 224 k-points, spin-polarised): 53 s on 16 vCPUs (Intel Xeon).", "r²SCAN single point with electric field gradients (12 atoms, 224 k-points, spin-polarised, 800 eV cutoff): 83 s on 16 vCPUs (Intel Xeon).", "Together these used 39 vCPU-minutes."]}}